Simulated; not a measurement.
{"formula": "Cu2HgIn2S5", "space_group": "Cm", "property": "point defect", "of": {"defect": "Fe on Cu's site", "site": ["Cu", "2a", 0, 0, 0]}, "method": {"name": "HSE06 supercell at one k-point, with the atoms held where r²SCAN left them after a search in PBEsol, and corrected for its size", "program": "VASP 6.6.1, with our DFT code for the band gap and the permittivities, and pydefect 0.10.1 for the correction", "known_error": "Twelve levels of V to Ni in five semiconductors, none an oxide or halide, lay 0.2 eV too near the valence band on average and up to 0.75; those tests had no host whose gap r²SCAN closes."}, "notes": ["Charges from +3 to −1 were calculated, in a supercell of 50 atoms whose images lie 9.7 Å apart. There, at one mean-value k-point, away from Γ, VASP relaxed 27 defect structures with PBEsol, and then, with r²SCAN, the best at each charge that the defect held. A relaxation stops, often at its first step in the second functional, once it is predicted to gain under 4 meV more in the first or 8 meV in the second, and that gain is counted. One that runs out of steps may have up to 50 meV left. The size correction (after Kumagai and Oba) uses a static permittivity of 13.9 to 15.8 by axis, from our DFT code's perturbation theory with r²SCAN. That functional gives this crystal next to no gap, so the permittivity is a rough one, from a coarse k-mesh that avoids the points of high symmetry. Of two sites it is on the one that is lowest at a charge of +1, by 0.26 eV in PBEsol. Its other charges were started only there, and on another site its levels may differ.", "Where Fe has a partly filled d or f shell, its levels are less sure, since its structures and spins come from semilocal functionals, and a hybrid too can misplace such a shell.", "Only the nearest neighbours are listed, so longer bonds may be left out.", "The remaining notes are on the crystal's structure and ground state.", "r²SCAN puts Cu's and Ag's filled d levels too high, so such a compound's gap is typically 0.6 to 1.1 eV too narrow, and can close."], "caution": "Some of these results are doubtful; see the notes after them.", "structure": {"cell": {"a": 20.693, "b": 3.966, "c": 5.594, "beta": 105.4}, "sites": [["Cu", "2a", 0, 0, 0], ["Cu", "2a", 0.1904, 0, 0.1943], ["Hg", "2a", 0.4031, 0, 0.4162], ["In", "2a", 0.5949, 0, 0.6054], ["In", "2a", 0.7924, 0, 0.8068], ["S", "2a", 0.0946, 0, 0.3321], ["S", "2a", 0.2857, 0, 0.526], ["S", "2a", 0.4997, 0, 0.7936], ["S", "2a", 0.6939, 0, 0.9818], ["S", "2a", 0.9012, 0, 0.1216]], "relaxed_in": "r²SCAN", "starting_structure": "a calculated one, made by putting other elements into a structure from the Materials Project or the Crystallography Open Database and relaxing it with the learned potential PET-OMat"}, "values": {"host_band_gap_eV": 0.74, "stable_charges": [1, 0], "further_charges_may_be_stable": true, "transition_levels": [{"charges": "+1/0", "above_valence_band_eV": null, "below_conduction_band_eV": null}]}, "ground_state": {"method": "r²SCAN", "program": "our DFT code", "energy_above_hull_meV_per_atom": 13, "magnetic_order": "none"}, "notes_on_the_results": {"notes": ["VASP then ran HSE06 on four of the defect's structures and on the perfect cell, with the atoms held. Those are the states that were stable in r²SCAN or might become so, with any other spin that lay lowest in PBEsol but that neither of the two could hold, and the hybrid hasn't tested any other charge. The valence-band top is the perfect cell's highest level, moved by r²SCAN's step from its k-point to the true top, and the gap of 0.7 eV is HSE06's by our DFT code. Spin–orbit coupling is left out, and may narrow that gap by up to a few tenths of an eV.", "As the Fermi level rises through the gap, the defect's charge goes from +1 to 0. (+1/0) isn't settled: at a charge of 0, a further electron may well be held like the one before it, but this method can't show by how much. It isn't known whether the defect can turn negative.", "Counting from the valence-band top, the study from r²SCAN's energies, in the same gap, has (+2/+1) at 0.04 eV; (+1/0) not settled.", "At a charge of +1, with four unpaired electrons and 95% of the atoms' spin on one Fe, it has 4 S at 2.32 to 2.35 Å, where Cu had 4 S at 2.29 to 2.32 Å.", "In HSE06 some of the charge is in a band at a charge of +3, so that state is left out.", "These further numbers aren't settled. By HSE06's own states, at +3, +2, +1 and 0, (+1/0) lies 0.79 eV inside the conduction band.", "In r²SCAN the crystal's bands meet or nearly do, so its step to the valence-band top is rough."]}, "run_times": {"this_property": ["Our DFT code, r²SCAN single point (10 atoms, 40 k-points): 10 s on 4 vCPUs (AMD EPYC).", "Our DFT code, HSE06 single point with band energies, 2 runs (10 atoms, 100 k-points): 4.4 min (bands at 1 k-point) and 7.2 min (bands at 5 k-points) on 16 vCPUs (AMD EPYC).", "Our DFT code, HSE06 single point (10 atoms, 100 k-points): 3.1 min on 16 vCPUs (AMD EPYC).", "Our DFT code, r²SCAN single point with band energies (10 atoms, 100 k-points, bands at 4 k-points): 22 s on 4 vCPUs (AMD EPYC).", "Our DFT code, r²SCAN DFPT permittivity and Born charges with their ground state (10 atoms, 48 k-points): 2.5 min on 16 vCPUs (AMD EPYC).", "Our DFT code, r²SCAN DFPT Γ-point phonons with their ground state (10 atoms, 48 k-points): 17 min on 16 vCPUs (AMD EPYC).", "pydefect, finite-size charge corrections, 31 runs: 2 to 3 s each on 4 vCPUs, summing to 67 s.", "Its runs, timed or not, include those on the perfect crystal, and the semilocal search for the defect's structures."]}}